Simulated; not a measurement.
{"formula": "V3Sb(PO4)4", "space_group": "Pm", "property": "orbital make-up of the electronic states", "method": {"name": "r²SCAN+U (U = 1 eV on V), with Löwdin's projections of the states", "program": "our DFT code", "known_error": "In our tests on eleven compounds of Cr to Ni, VASP's U, which acts on other orbitals than our DFT code's, gave the d states 1 to 9 points more of the valence edge, in one made the lowest empty state another band's, and moved the d states' centre up by up to 0.4 eV and the anion's p down by up to 0.6 in the five where those were compared, while another choice of orbitals often changes a share by 10 to 60% of itself."}, "notes": ["Our DFT code projects the states on free atoms' orbitals, made orthogonal by Löwdin's method, and our own script averages over energy, so counts and shares are approximate.", "A shell's centre is the mean energy of the middle 80% of its filled states, over all its element's atoms, and its marks are the means around their 10% and 90% points. Its count includes its share of the bonds, so a formally empty shell has one too.", "What a shell has below the lowest energy that is counted, as in the 2s bands of N, O and F, is left out, so its count can be short.", "Energies are from the valence-band top, and states are counted down to −12 eV, or −17 for Sb 5s. A shell may have gaps between its marks, so its centre is a mean and needn't be a level. Weight in a distant band can pull a mark far out, and the centre too.", "The U lowers the filled states of the shell that it acts on and raises the empty ones, so these figures depend on its size.", "The shares of the highest filled and the lowest empty state are means over any states that are degenerate with them. Those within 0.3 eV can differ, since a flatter band nearby can outweigh that state.", "The rest of the states lies in shells that aren't named, such as most elements' outer s, or in no orbital, as between the atoms. Most metals' empty p shells aren't projected on, so their neighbours' counts and shares take in part of that weight.", "These states are calculated without spin–orbit coupling, which would split Sb 5p.", "The remaining notes are on the crystal's structure and ground state.", "In our tests on oxides, the gap in r²SCAN with a U missed measured ones by 0.5 eV on average, and was about as often too wide as too narrow.", "r²SCAN+U can choose the wrong magnetic order, or give one to a crystal that really has none."], "caution": "The crystal's structure or ground state is in some doubt; see the notes after the results.", "structure": {"cell": {"a": 4.932, "b": 5.811, "c": 10.442, "beta": 85.66}, "sites": [["V", "1a", 0, 0, 0], ["V", "1a", 0.4346, 0, 0.5299], ["V", "1b", 0.508, 0.5, 0.9619], ["Sb", "1b", 0.9578, 0.5, 0.4566], ["P", "1a", 0.5883, 0, 0.8315], ["P", "1a", 0.8806, 0, 0.3366], ["P", "1b", 0.0489, 0.5, 0.1178], ["P", "1b", 0.4065, 0.5, 0.659], ["O", "1a", 0.1632, 0, 0.3834], ["O", "1a", 0.2815, 0, 0.8608], ["O", "1a", 0.6608, 0, 0.6883], ["O", "1a", 0.8667, 0, 0.1926], ["O", "1b", 0.0998, 0.5, 0.2573], ["O", "1b", 0.3388, 0.5, 0.8015], ["O", "1b", 0.7122, 0.5, 0.6268], ["O", "1b", 0.7494, 0.5, 0.0975], ["O", "2c", 0.2048, 0.2952, 0.0476], ["O", "2c", 0.278, 0.2871, 0.5953], ["O", "2c", 0.7067, 0.2027, 0.4056], ["O", "2c", 0.7266, 0.2032, 0.9033]], "relaxed_in": "r²SCAN+U (U = 1 eV on V)", "starting_structure": "a calculated one from the Materials Project"}, "values": {"filled_shells": {"V 3d": {"electrons_per_atom": 3.0, "centre_eV": -2.46, "lower_mark_eV": -6.9, "upper_mark_eV": -0.3}, "Sb 5s": {"electrons_per_atom": 1.8, "centre_eV": -6.43, "lower_mark_eV": -11.2, "upper_mark_eV": -0.9}, "Sb 5p": {"electrons_per_atom": 1.3, "centre_eV": -6.17, "lower_mark_eV": -9.1, "upper_mark_eV": -2.1}, "P 3p": {"electrons_per_atom": 1.0, "centre_eV": -6.84, "lower_mark_eV": -7.9, "upper_mark_eV": -4.0}, "O 2p": {"electrons_per_atom": 5.0, "centre_eV": -4.67, "lower_mark_eV": -8.1, "upper_mark_eV": -2.3}}, "shares_within_0.3_eV_of_the_valence_band_top_percent": {"V 3d": 68, "O 2p": 28, "Sb 5s": 1, "P 3p": 1, "the rest": 2}, "shares_within_0.3_eV_of_the_conduction_band_bottom_percent": {"V 3d": 83, "O 2p": 13, "P 3p": 1, "Sb 5p": 1, "the rest": 2}, "shares_of_the_highest_filled_state_percent": {"V 3d": 68, "O 2p": 29, "P 3p": 1, "the rest": 2}, "shares_of_the_lowest_empty_state_percent": {"V 3d": 83, "O 2p": 10, "Sb 5p": 2, "P 3p": 2, "the rest": 3}, "other_spins_edge_below_the_valence_band_top_eV": 0.87, "other_spins_edge_above_the_conduction_band_bottom_eV": 1.21, "top_and_bottom_have_opposite_spins": false}, "ground_state": {"method": "r²SCAN+U", "program": "our DFT code", "energy_above_hull_meV_per_atom": 86, "magnetic_order": "ferromagnetic", "kind_of_order_is_decided_in_this_method": false}, "notes_on_the_results": {"notes": ["The remaining notes are on the crystal's structure and ground state.", "The magnetic order is undecided, since the lowest states are too close to rank with confidence.", "The electrons with a U may settle in several states, and this is the lowest that a search found in this cell."]}, "run_times": {"this_property": ["Our DFT code, r²SCAN+U single point with density of states (24 atoms, 75 k-points, 660-point k-mesh for the density of states, spin-polarised): 3.5 min on 16 vCPUs (AMD EPYC)."]}}